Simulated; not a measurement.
{"formula": "C15H12N4O4", "space_group": "P-1", "property": "band gap", "method": {"name": "HSE06, without phonons or spin–orbit coupling, but for the values that name the coupling", "program": "dft", "known_error": ""}, "notes": ["HSE06's band edges were sought on its k-mesh, at points where the ground state's bands lie at or near their edges, and where its own levels pointed to a narrower gap. So a place that symmetry doesn't fix is usually taken from those bands, and is only rough.", "Coordinates of k are in the reciprocal axes of the conventional cell."], "structure": {"cell": {"a": 7.778, "b": 8.24, "c": 10.601, "alpha": 102.2, "beta": 92.69, "gamma": 105.77}, "sites": [["C", "2i", -0.0028, 0.0826, 0.1976], ["C", "2i", 0.0358, 0.383, 0.2962], ["C", "2i", 0.0974, 0.7039, 0.3803], ["C", "2i", 0.0979, 0.2365, 0.279], ["C", "2i", 0.1293, 0.6338, 0.7721], ["C", "2i", 0.1387, 0.5497, 0.3835], ["C", "2i", 0.1943, 0.8559, 0.4675], ["C", "2i", 0.2256, 0.7915, 0.8508], ["C", "2i", 0.2428, 0.3426, 0.0139], ["C", "2i", 0.2797, 0.5585, 0.4738], ["C", "2i", 0.341, 0.5124, 0.1083], ["C", "2i", 0.3632, 0.8146, 0.1821], ["C", "2i", 0.3704, 0.7172, 0.5551], ["C", "2i", 0.4242, 0.3102, 0.722], ["C", "2i", 0.4858, 0.5267, 0.1903], ["H", "2i", -0.0086, 0.708, 0.3124], ["H", "2i", 0.0406, 0.9663, 0.1776], ["H", "2i", 0.1642, 0.9777, 0.4693], ["H", "2i", 0.1837, 0.5247, 0.7614], ["H", "2i", 0.1577, 0.6322, 0.0542], ["H", "2i", 0.2256, 0.2398, 0.3259], ["H", "2i", 0.2338, 0.0552, 0.9271], ["H", "2i", 0.3143, 0.4441, 0.4869], ["H", "2i", 0.356, 0.8136, 0.9034], ["H", "2i", 0.4335, 0.0556, 0.6688], ["H", "2i", 0.4793, 0.7282, 0.6274], ["H", "2i", 0.469, 0.586, 0.8106], ["O", "2i", 0.0971, 0.3327, 0.9544], ["O", "2i", 0.2944, 0.2837, 0.6408], ["O", "2i", 0.3237, 0.2275, 0.0062], ["O", "2i", 0.3145, 0.9419, 0.1744], ["N", "2i", 0.1608, 0.9281, 0.8642], ["N", "2i", 0.2775, 0.6504, 0.107], ["N", "2i", 0.3286, 0.8634, 0.5537], ["N", "2i", 0.4937, 0.1759, 0.7337]], "relaxed_in": "r²SCAN+rVV10", "starting_structure": "a measured one from the Crystallography Open Database"}, "values": {"band_gap_eV": 3.44, "gap_type": "indirect, but nearly direct", "valence_top_at": "zone-boundary point k = (0, 0, 0.5)", "conduction_bottom_at": "near k = (−0.3, 0.28, 0.35)", "least_direct_gap_eV": 3.45, "least_direct_gap_at": "zone-boundary point k = (0, 0, 0.5)", "band_gap_with_spin_orbit_eV": 3.44}, "ground_state": {"method": "r²SCAN+rVV10", "program": "dft", "energy_above_hull_meV_per_atom": 197, "band_gap_eV": 2.61, "magnetic_order": "none"}, "notes_on_the_results": {"notes": ["At their nearest, the two edges' k-points lie 0.30 Å⁻¹ apart.", "Spin–orbit coupling doesn't change the gap in r²SCAN on this structure, and so is taken not to change HSE06's.", "The remaining notes are on the crystal's structure and ground state.", "Its volume ends 5% smaller than in the measured structure from which it began. The calculation leaves out thermal and zero-point expansion."]}, "run_times": {"this_property": ["HSE06 single point with band energies (70 atoms, 18 k-points, bands at 7 k-points): 40 s on 32 vCPUs (Intel Xeon).", "r²SCAN single point, 2 runs (70 atoms): 21 s (18 k-points) and 39 s (75 k-points) on 16 vCPUs (Intel Xeon).", "r²SCAN single point with band energies, 3 runs (70 atoms, 18 k-points): from 24 s (bands at 30 k-points) to 47 s (bands at 45 k-points) on 16 vCPUs (Intel Xeon), summing to 1.9 min.", "r²SCAN+SOC single point with band energies (70 atoms, 18 k-points, with a search for the band edges over many further k-points): 46 s on 16 vCPUs (Intel Xeon).", "Together these used 80 vCPU-minutes.", "Of these, the runs added for a study of the band edges with spin–orbit coupling (methods run: r²SCAN, r²SCAN+SOC) used 59 vCPU-minutes.", "A calculation may also rest on runs that weren't added for it."]}}